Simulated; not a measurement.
{"title": "Selective deposition: H₂ [hydrogen] on what WF₆ [tungsten hexafluoride] leaves on amorphous Al₂O₃ with 7.2 OH per nm²", "notation": "A star marks what is bound to the surface. Where an atom is called the face's, it may be the fragment's.", "series": [{"series": "Selective deposition: H₂ [hydrogen] on what WF₆ [tungsten hexafluoride] leaves on each surface", "what_changes": "the surface"}, {"series": "Selective deposition: H₂ [hydrogen] on what each precursor leaves on amorphous Al₂O₃ with 7.2 OH per nm²", "what_changes": "the precursor"}, {"series": "Selective deposition: each co-reactant on what WF₆ [tungsten hexafluoride] leaves on amorphous Al₂O₃ with 7.2 OH per nm²", "what_changes": "the co-reactant"}], "method": {"slab": "The slab was cut from a glass that the learned potential PET-MAD-S 1.6 quenched from the melt, and that r²SCAN+rVV10 relaxed to zero stress. Its lower part is held, and carries three split water molecules. That potential placed the water, and annealed the slab, and r²SCAN+rVV10 then chose among several forms. It carries the product of the fastest first reaction that was found, O–H* + WF₆ → O–WF₅* + HF. For this record DFT relaxed all but the 52 held atoms of the slab's 116 (Al₃₆WH₁₃O₆₁F₅), in a periodic cell of 10.36 by 10.70 Å at 90° (1.11 nm²) that is 30 Å high.", "dft": "Plane-wave PAW DFT in our DFT code, with a cutoff of 570 eV (around which the plane waves fade out), the Γ point alone, Gaussian smearing of 0.01 eV and a dipole correction. Each gas is one molecule in a box, at the same cutoff. Structures were converged on r²SCAN+rVV10's own forces, to 0.03 eV/Å unless a doubt says otherwise, by our optimiser, in which a learned potential only chooses the next point. Each energy is then a single point with a search for lower electronic states, magnetic ones included. The values in HSE06-D3(BJ), optB88-vdW, rev-vdW-DF2 and ωB97M-V are such single points on r²SCAN+rVV10's structures, and not those methods' own minima or saddles. VASP 6.6.1 repeated r²SCAN+rVV10's single points, with its own PAW datasets and a cutoff of 600 eV.", "search_for_poses": "The bound state is the lowest unreacted one that the searches for reactions met, so only places near the reacting sites were tried.", "search_for_reactions": "The sorts of reaction were chosen by rule, from the molecule's groups and the face's sites. Each was searched with the potential PET-MAD (PET-MAD-S 1.6, learned from r²SCAN without spin), with D3(BJ) added, from many docked starts at a few sites of each kind, by climbing from half-made bonds and by driving them. A second search with a learned potential proposed further paths. DFT followed the likeliest paths of the likeliest sorts, going by their tops and by how firmly their products are held. A product is its own path's, and a lower one may lie at another site. A saddle has a negative curvature in DFT, and was followed down on both sides. No barrier was searched for between the gas, the bound state and a path's own start. A lower path, or another reaction altogether, may exist.", "warnings": "The optimiser's points go through the program's interface for dynamics, which can warn of a trajectory's energy whenever the search jumps to an unrelated structure. A real change of electronic state at a given structure shows against its single point, and is then listed as a doubt.", "states": "All of these are r²SCAN+rVV10's, unless a key names another method. An atom's number is its place in the cell, and a bonded neighbour is any atom within about 1.3 times the sum of the covalent radii, which at a saddle can be a mere contact. Energies count from the surface before the step, with any arriving gas far away. An imaginary wavenumber is from DFT's curvature along a direction that the optimiser's model gave, so its size is a lower limit. A slab's gap and edges are those of the whole thin slab at its k-points, surface states and underside included, so they aren't the material's own. Where a molecule has no bound empty level, its LUMO is a state of its box. The dipole is the whole cell's, and is positive where its positive end is on top. Lists of vibrations hold the other atoms still, and so can give a smaller imaginary one. Positions are those of the molecule and the atoms that hold it, with the vacuum along +z."}, "known_errors": ["This method's transition states missed our check against measurements: r²SCAN+rVV10 put 18 of 19, mostly of small molecules on silicon and metals, lower against the gas than experiments do, and was off by 0.38 eV on average (76% of their mean size, or 3.7 decades in a rate at 250 °C), and rev-vdW-DF2 by 0.30 eV (59%). A second check judged r²SCAN+rVV10's mean errors by pass marks that we fixed beforehand. Its measurements are mostly of small molecules, and its desorptions mostly of weakly bound ones, near 200 K. The 55 free-energy barriers to desorption from metals were 22% off, mostly too high, which passes, but is no better than guessing one value for all (rev-vdW-DF2 was 30% off, mostly too low, and misses). Without Au and Ag r²SCAN+rVV10's error is 32%, which would miss. The 31 on bare oxides and graphite were 18% off, which passes (rev-vdW-DF2 was 29% off, and misses). The 20 prefactors of desorption were 1.5 decades off, mostly too high, which only just passes, but is no better than guessing one value for all. The 16 free-energy barriers to a first reaction on metals were 26% off, mostly too low, which misses (rev-vdW-DF2 was 26% off, mostly too low, and misses). The 14 free-energy barriers to a layer's decomposition on metals were 51% off, mostly too high, which misses, and is no better than guessing one value for all (rev-vdW-DF2 was 50% off, and misses). The worst was four times too high, in a perfect layer that left its fragments no free site, and 3 more layers gave no value. The 10 chances that a precursor reacts at a collision were 4.2 decades off, too high in 8, which misses, and is no better than guessing one value for all (rev-vdW-DF2 was 4.0 decades off, too high in 8, and misses). About half of those references are our estimates from the dose that saturates a face, whereas the calculation is for its best site. The 12 chances that H₂ or CH₄ reacts at a collision with a metal were 1.6 decades off, too high in 12, which passes (rev-vdW-DF2 was 1.0 decades off, too high in 10, and passes). The 43 full layers' densities were 27% off, which misses. On metals the outcome was right for 42 of 43 molecules that react on heating, and 18 of 27 that leave whole, which misses. Another 5 of its slowest cases hadn't ended. No rate was checked for a precursor of Mo, Ru or Hf, on a native oxide, or for any precursor on a layer.", "In r²SCAN+rVV10, 39 bound states moved by 0.02 eV on average (1% of the binding), and by 0.2 eV at most. The tops of 34 fastest reactions moved by 0.11 eV (11% of the barrier): four were lower by 0.1 to 0.5 eV, and three were higher, the worst by 0.8 and 1.2 eV. Once a slower reaction's top fell by 0.5 eV, which made it the fastest. Both searches share their potentials and their rules for sites, so they can miss the same path.", "Outside the rates, energies are electronic ones, extrapolated to no smearing, with no zero-point, thermal or entropy terms and no spin–orbit coupling. They hold for this slab and coverage, and the slab's size wasn't varied for this case.", "The face is one ideal slab, without steps, defects or impurities other than any that its description names, and it carries one such molecule in each cell.", "These are calculated steps on ideal slabs, and no forecast of whether or where a film grows, even where the methods agree. A rule that we built on such steps called 22 of 50 published cases of selective deposition rightly (44%), where always saying “no selectivity” gets 25.", "The Al₂O₃ slab isn't in its lowest form. The values here count from the slab as it was prepared, unless they say otherwise."], "doubts": ["This is one patch of 1.1 nm² of one glass, whose sites differ from each other and from other patches'.", "The fragment is taken as given. By r²SCAN+rVV10 at 250 °C and 10 Pa it forms at 10^1.8 s⁻¹ for each site. That first reaction has doubts of its own."], "binding": {"value": {"quantity": "adsorption energy, which is negative where it binds. With its sign turned it's the barrier to desorption, if none lies in the way of adsorption", "eV": {"r²SCAN+rVV10": -0.1, "HSE06-D3(BJ)": -0.14, "optB88-vdW": -0.14, "rev-vdW-DF2": -0.11, "ωB97M-V": -0.12, "r²SCAN+rVV10 in VASP": -0.11}, "agreement": "The slab's 5 methods with dispersion agree on the sign, and span 0.04 eV, or 40% of r²SCAN+rVV10's value."}, "held_by": "no bond or hydrogen bond, going by distances", "shortest_distances_Å": {"its H to the face's H": 2.05}, "states": {"the surface alone": {"bonded_neighbours_Å": {"H101": "O100 0.96"}, "bader_charges_e": {"H101": 0.62}, "gap_eV": {"r²SCAN+rVV10": 2.54, "HSE06-D3(BJ)": 3.77}, "band_edges_from_the_vacuum_eV": {"r²SCAN+rVV10": {"highest_filled": -7.19, "lowest_empty": -4.66}, "HSE06-D3(BJ)": {"highest_filled": -8.1, "lowest_empty": -4.33}}, "dipole_e_Å": -0.59}, "the free molecule": {"bonded_neighbours_Å": {"H117": "H118 0.74", "H118": "H117 0.74"}, "bader_charges_e": {"H117": 0.0, "H118": 0.0}, "homo_lumo_gap_eV": {"r²SCAN+rVV10": 10.91, "HSE06-D3(BJ)": 11.49}}, "the bound molecule": {"bonded_neighbours_Å": {"H101": "O100 0.96", "H117": "H118 0.75", "H118": "H117 0.75"}, "bader_charges_e": {"H101": 0.62, "H117": 0.0, "H118": 0.01, "sum over the atoms from the gas": 0.01}, "gap_eV": {"r²SCAN+rVV10": 2.56, "HSE06-D3(BJ)": 3.79}, "dipole_e_Å": -0.59}}, "vibrations": {"method": "r²SCAN+rVV10, harmonic, with imaginary wavenumbers written as negative", "moving_atoms": "H2", "zero_point_energy_less_the_reactants_eV": 0.06, "wavenumbers_per_cm": [4359, 442, 244, 146, 134, 82]}, "positions_Å": "O100 7.61 1.59 16.30; H101 6.89 1.91 16.84; H117 5.25 3.06 17.28; H118 5.12 2.55 17.80"}, "reactions": [{"sort": "transfer of its hydrogen to the fragment's F", "equation": "WF₅* + H₂ → WHF₄* + HF", "reacting_bonds": {"where_the_path's_search_began": "at the grafted W, with the molecule's hydrogen going straight to the F", "bonds_to_form": ["H118–F115", "W111–H117"], "bonds_to_break": ["H117–H118"], "bonds_free_to_break_or_stay": ["W111–F115"]}, "outcome": "One saddle was found on the path.", "doubts": ["Some of these results are doubtful; see the notes after them."], "values": [{"quantity": "barrier, from the bound molecule to the highest saddle", "eV": {"r²SCAN+rVV10": 1.72, "HSE06-D3(BJ)": 1.78, "optB88-vdW": 1.85, "rev-vdW-DF2": 1.78, "ωB97M-V": 1.81, "r²SCAN+rVV10 in VASP": 1.73}, "agreement": "The slab's 5 methods with dispersion span 0.13 eV, or 8% of r²SCAN+rVV10's value."}, {"quantity": "energy of the highest saddle, from the reactants apart", "eV": {"r²SCAN+rVV10": 1.62, "HSE06-D3(BJ)": 1.64, "optB88-vdW": 1.71, "rev-vdW-DF2": 1.67, "ωB97M-V": 1.69, "r²SCAN+rVV10 in VASP": 1.62}, "agreement": "The slab's 5 methods with dispersion agree on the sign, and span 0.09 eV, or 6% of r²SCAN+rVV10's value."}, {"quantity": "reaction energy with all the products on the surface, from the reactants apart", "eV": {"r²SCAN+rVV10": 1.51, "HSE06-D3(BJ)": 1.4, "optB88-vdW": 1.6, "rev-vdW-DF2": 1.58, "ωB97M-V": 1.33, "r²SCAN+rVV10 in VASP": 1.51}, "agreement": "The slab's 5 methods with dispersion agree on the sign, and span 0.27 eV, or 18% of r²SCAN+rVV10's value."}, {"quantity": "reaction energy with the by-product in the gas, from the reactants apart", "eV": {"r²SCAN+rVV10": 1.66, "HSE06-D3(BJ)": 1.35, "optB88-vdW": 1.63, "rev-vdW-DF2": 1.58, "ωB97M-V": 1.39, "r²SCAN+rVV10 in VASP": 1.66}, "agreement": "The slab's 5 methods with dispersion agree on the sign, and span 0.31 eV, or 19% of r²SCAN+rVV10's value."}, {"quantity": "desorption energy of the by-product, which includes the surface's relaxation afterwards, with no barrier searched for", "eV": {"r²SCAN+rVV10": 0.15, "HSE06-D3(BJ)": -0.05, "optB88-vdW": 0.03, "rev-vdW-DF2": 0.0, "ωB97M-V": 0.05, "r²SCAN+rVV10 in VASP": 0.15}, "agreement": "The slab's 5 methods with dispersion disagree on the sign, and span 0.20 eV, or 133% of r²SCAN+rVV10's value."}], "states": [{"state": "the path's start", "is": "a minimum", "energy_eV": -0.04, "lengths_Å": {"H118–F115": 3.98, "W111–H117": 4.32, "H117–H118": 0.75, "W111–F115": 1.84}}, {"state": "the saddle", "is": "a saddle", "energy_eV": 1.62, "lengths_Å": {"H118–F115": 1.13, "W111–H117": 1.85, "H117–H118": 1.03, "W111–F115": 2.18}, "angles_deg": {"H117–H118–F115": 146, "W111–F115–H118": 68, "H118–H117–W111": 85, "F115–W111–H117": 61}, "imaginary_wavenumber_per_cm": 568, "bonded_neighbours_Å": {"W111": "O106 1.76, H117 1.85, H118 2.04, F116 1.87, F112 1.88, F114 1.89, F113 1.94, F115 2.18", "F115": "H118 1.13, W111 2.18", "H117": "W111 1.85", "H118": "F115 1.13, W111 2.04"}, "bader_charges_e": {"W111": 3.24, "F115": -0.66, "H117": -0.32, "H118": 0.52}, "gap_eV": {"r²SCAN+rVV10": 2.84, "HSE06-D3(BJ)": 4.07}, "dipole_e_Å": -0.39}, {"state": "the path's end", "is": "a minimum", "energy_eV": 1.51, "lengths_Å": {"H118–F115": 0.93, "W111–H117": 1.71, "H117–H118": 1.87, "W111–F115": 2.44}, "bonded_neighbours_Å": {"W111": "H117 1.71, O106 1.76, F112 1.88, F116 1.89, F114 1.90, F113 1.95, F115 2.44", "F115": "H118 0.93, W111 2.44", "H117": "W111 1.71", "H118": "F115 0.93"}, "bader_charges_e": {"W111": 3.13, "F115": -0.72, "H117": -0.3, "H118": 0.74}, "gap_eV": {"r²SCAN+rVV10": 3.19, "HSE06-D3(BJ)": 4.45}, "dipole_e_Å": -0.11}, {"state": "the surface after the step", "is": "a minimum", "lengths_Å": {"W111–H117": 1.7}, "bonded_neighbours_Å": {"W111": "H117 1.70, O106 1.76, F116 1.85, F112 1.88, F114 1.93, F113 1.93", "H117": "W111 1.70"}, "bader_charges_e": {"W111": 3.11, "H117": -0.28}, "gap_eV": {"r²SCAN+rVV10": 2.66, "HSE06-D3(BJ)": 3.92}, "band_edges_from_the_vacuum_eV": {"r²SCAN+rVV10": {"highest_filled": -6.97, "lowest_empty": -4.31}, "HSE06-D3(BJ)": {"highest_filled": -7.84, "lowest_empty": -3.91}}, "dipole_e_Å": -0.4}, {"state": "the leaving gas", "is": "a molecule of HF", "lengths_Å": {"H118–F115": 0.92}, "bonded_neighbours_Å": {"F115": "H118 0.92", "H118": "F115 0.92"}, "bader_charges_e": {"F115": -0.72, "H118": 0.72}, "homo_lumo_gap_eV": {"r²SCAN+rVV10": 9.74, "HSE06-D3(BJ)": 10.74}}], "vibrations_at_its_top": {"method": "r²SCAN+rVV10, harmonic, with imaginary wavenumbers written as negative", "moving_atoms": "H2F2W", "zero_point_energy_less_the_reactants_eV": 0.14, "wavenumbers_per_cm": [1937, 1837, 1280, 1088, 616, 608, 542, 340, 330, 238, 212, 192, 156, 148, -542]}, "positions_Å": {"the saddle": "W111 1.21 1.70 17.82; F115 -0.04 1.29 19.55; H117 1.01 3.01 19.10; H118 0.41 2.33 19.58", "the surface after the step": "O106 -0.17 2.37 17.06; W111 1.31 1.78 17.81; F112 2.83 0.89 18.47; F113 2.32 3.38 17.44; F114 2.09 1.36 16.10; F116 0.38 0.46 18.71; H117 1.23 2.74 19.22"}, "notes_on_the_results": {"doubts": ["Another proposed path, which might be lower, came to nothing in DFT. It reacted in another way first."]}}], "rates": {"about": "Rates are by transition-state theory, from each named method's energies on r²SCAN+rVV10's structures, with a value for each temperature. The spread is the range of the methods' logarithms. rev-vdW-DF2 and optB88-vdW are close kin, so their agreement shows little. Gases are ideal, with their translation, rigid rotation, symmetry number and spin. Calculated vibrations are r²SCAN+rVV10's harmonic ones, of the whole molecule and of the surface's light atoms that it engages. A small imaginary one counts as real, and any under 50 cm⁻¹ is raised to that. Every site is taken to cover 0.2 nm², to match the calculated one, to ignore its neighbours and to trap each molecule that strikes it while it's empty. Desorption follows from that by detailed balance. “At once” marks a constant over kT/h, about 10¹³ s⁻¹, where this theory fails and no spread is given. A reaction's rate is how fast an unreacted site is converted for good, if that were its only reaction. A product can fall back until its by-product leaves, or until a further step uses it up, which is assumed to take a second. Only the time that a site spends unreacted is counted, so a rate can exceed that step's. The rate includes the wait for a molecule, so it can't exceed the collisions, and methods that all reach that limit may still differ on the barrier. Tunnelling, other conformers and a weakly bound molecule's free gliding are left out, so the spread isn't the whole error. These are single steps on an ideal face, and not rates of growth.", "celsius": [150, 250, 350, 450], "gas_pressure_Pa": 10, "log10_collisions_with_a_site_per_second": [5.3, 5.2, 5.2, 5.1], "the_whole_molecule": {"vibrations": "calculated", "entropy_of_adsorption_J_per_mol_K_at_250_C_and_1_bar": -74, "desorption": {"log10_prefactor_per_second_at_250_C": 12.9, "arrhenius_activation_energy_eV_at_250_C": {"r²SCAN+rVV10": 0.01, "rev-vdW-DF2": 0.02, "optB88-vdW": 0.05, "HSE06-D3(BJ)": 0.05, "ωB97M-V": 0.02}, "log10_rate_constant_per_second": {"r²SCAN+rVV10": [12.8, 12.8, 12.8, 12.8], "rev-vdW-DF2": [12.6, 12.7, 12.7, 12.7], "optB88-vdW": [12.3, 12.4, 12.5, 12.5], "HSE06-D3(BJ)": [12.3, 12.4, 12.5, 12.5], "ωB97M-V": [12.6, 12.7, 12.7, 12.7], "spread": [0.5, 0.4, 0.3, 0.3]}}, "log10_share_of_sites_taken_if_it_did_not_react": {"r²SCAN+rVV10": [-7.5, -7.6, -7.6, -7.6], "rev-vdW-DF2": [-7.4, -7.5, -7.5, -7.6], "optB88-vdW": [-7.1, -7.2, -7.3, -7.4], "HSE06-D3(BJ)": [-7.1, -7.2, -7.3, -7.4], "ωB97M-V": [-7.3, -7.4, -7.5, -7.5], "spread": [0.4, 0.4, 0.3, 0.2]}}, "reactions": [{"equation": "WF₅* + H₂ → WHF₄* + HF", "vibrations": "calculated", "over_its_transition_state_from_the_bound_molecule": {"log10_prefactor_per_second_at_250_C": 10.3, "arrhenius_activation_energy_eV_at_250_C": {"r²SCAN+rVV10": 1.71, "rev-vdW-DF2": 1.77, "optB88-vdW": 1.84, "HSE06-D3(BJ)": 1.77, "ωB97M-V": 1.8}, "log10_rate_constant_per_second": {"r²SCAN+rVV10": [-10.2, -6.3, -3.6, -1.7], "rev-vdW-DF2": [-10.9, -6.8, -4.1, -2.1], "optB88-vdW": [-11.7, -7.5, -4.7, -2.6], "HSE06-D3(BJ)": [-10.8, -6.8, -4.1, -2.1], "ωB97M-V": [-11.2, -7.1, -4.3, -2.3], "spread": [1.5, 1.2, 1.1, 0.9]}}, "log10_reverse_rate_constant_per_second": {"r²SCAN+rVV10": [11.8, 11.8, 11.8, 11.8], "rev-vdW-DF2": [11.9, 11.9, 11.9, 11.9], "optB88-vdW": [11.7, 11.7, 11.8, 11.8], "HSE06-D3(BJ)": [10.2, 10.5, 10.7, 10.9], "ωB97M-V": [8.8, 9.4, 9.8, 10.1], "spread": [3.1, 2.5, 2.1, 1.8]}, "desorption_of_its_by_product": "at once", "log10_chance_that_a_colliding_molecule_reacts_before_it_leaves": {"r²SCAN+rVV10": [-22.9, -19.0, -16.4, -14.5], "rev-vdW-DF2": [-23.5, -19.5, -16.8, -14.8], "optB88-vdW": [-24.0, -19.9, -17.2, -15.1], "HSE06-D3(BJ)": [-23.1, -19.2, -16.5, -14.6], "ωB97M-V": [-23.7, -19.7, -17.0, -15.0], "spread": [1.1, 0.9, 0.8, 0.6]}, "log10_rate_per_site_per_second": {"r²SCAN+rVV10": [-17.7, -13.8, -11.2, -9.4], "rev-vdW-DF2": [-18.2, -14.3, -11.6, -9.7], "optB88-vdW": [-18.8, -14.7, -12.0, -10.0], "HSE06-D3(BJ)": [-17.9, -14.0, -11.4, -9.5], "ωB97M-V": [-18.5, -14.5, -11.8, -9.8], "spread": [1.1, 0.9, 0.8, 0.6]}}]}, "run_times": ["r²SCAN+rVV10 relaxation in our DFT code, with the learned potential PET-MAD choosing the steps, 5 runs (116 to 118 atoms): 43 to 96 s each on 16 vCPUs (AMD EPYC, Intel Xeon).", "r²SCAN+rVV10 single point in our DFT code, with a search for lower electronic states, 8 runs (116 to 118 atoms): 55 to 125 s each on 16 vCPUs (AMD EPYC, Intel Xeon).", "r²SCAN+rVV10 relaxation of a molecule in our DFT code, with the learned potential PET-MAD choosing the steps, 2 runs (2 atoms): 11 to 13 s each on 8 vCPUs (AMD EPYC).", "r²SCAN+rVV10 single point of a molecule in our DFT code, with a search for lower electronic states, 2 runs (2 atoms): 13 to 14 s each on 8 vCPUs (AMD EPYC).", "search for the step's paths with the learned potential PET-MAD and D3(BJ) (118 atoms): 2,333 s on 16 vCPUs (AMD EPYC).", "first guesses at the step's saddles with the learned potential PET-MAD and D3(BJ) (118 atoms): 365 s on 16 vCPUs (AMD EPYC).", "searches for saddles and their ends with a learned potential, and not DFT, 3 runs (118 atoms): 16 to 38 s each on one shared H100.", "checks of the proposed structures with the learned potential PET-MAD and D3(BJ) (118 atoms): 172 s on 8 vCPUs (AMD EPYC).", "r²SCAN+rVV10 search for saddles and their ends in our DFT code, with the learned potential PET-MAD choosing the steps (118 atoms): 1,813 s on 32 vCPUs (AMD EPYC).", "anneals by molecular dynamics, and relaxations with a learned potential, and not DFT (116 atoms): 48 s on one shared H100.", "rev-vdW-DF2 single point of a molecule in our DFT code, with a search for lower electronic states, 2 runs (2 atoms): 11 to 36 s each on 8 vCPUs (AMD EPYC).", "optB88-vdW single point of a molecule in our DFT code, with a search for lower electronic states, 2 runs (2 atoms): 9 to 38 s each on 8 vCPUs (AMD EPYC).", "HSE06-D3(BJ) single point of a molecule in our DFT code, with a search for lower electronic states, 2 runs (2 atoms): 13 to 42 s each on 8 vCPUs (AMD EPYC).", "ωB97M-V single point of a molecule in our DFT code, with a search for lower electronic states, 2 runs (2 atoms): 33 to 77 s each on 8 vCPUs (AMD EPYC).", "rev-vdW-DF2 single point in our DFT code, with a search for lower electronic states (116 atoms): 36 s on 16 vCPUs (AMD EPYC).", "optB88-vdW single point in our DFT code, with a search for lower electronic states (116 atoms): 57 s on 16 vCPUs (AMD EPYC).", "HSE06-D3(BJ) single point in our DFT code, with a search for lower electronic states (116 atoms): 209 s on 16 vCPUs (Intel Xeon).", "ωB97M-V single point in our DFT code, with a search for lower electronic states (116 atoms): 366 s on 16 vCPUs (AMD EPYC).", "rev-vdW-DF2 single points on 4 structures in our DFT code, with a search for lower electronic states (118 atoms): 195 s on 16 vCPUs (Intel Xeon).", "optB88-vdW single points on 4 structures in our DFT code, with a search for lower electronic states (118 atoms): 209 s on 16 vCPUs (AMD EPYC).", "HSE06-D3(BJ) single points on 4 structures in our DFT code, with a search for lower electronic states (118 atoms): 598 s on 16 vCPUs (AMD EPYC).", "ωB97M-V single points on 4 structures in our DFT code, with a search for lower electronic states (118 atoms): 1,682 s on 16 vCPUs (AMD EPYC).", "r²SCAN+rVV10 force constants by finite differences in our DFT code, 6 runs (116 to 118 atoms): 110 to 429 s each on 16 vCPUs (AMD EPYC, Intel Xeon).", "r²SCAN+rVV10 force constants by finite differences in our DFT code, 2 runs (2 atoms): 23 to 32 s each on 8 vCPUs (AMD EPYC)."]}